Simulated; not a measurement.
{"formula": "Co2SiO4", "space_group": "Pnma", "property": "the elastic constants, and the bulk, shear and Young's moduli", "method": {"name": "small strains, starting from the crystal as relaxed in AM05", "program": "VASP 6.6.1", "run_in": "AM05", "as_run": ["VASP strained the relaxed crystal, in AM05."], "in_general": "The cell is strained slightly along each independent direction, its atoms are relaxed, and the elastic constants are read from the stresses, in the ground state's own method and magnetic order. The moduli are Hill's means for a dense polycrystal at 0 K. They say how a perfect crystal gives at first, and nothing of when it yields or breaks. Our DFT code, VASP or ABINIT gives the forces and stresses, and our own scripts fit the constants to them. Outside our DFT code they also relax the atoms, and they correct VASP's stress for its cutoff.", "caveats": ["The ground state's runs didn't search the filling of the open d or f shell, so a state of lower energy, perhaps with a gap, may have been missed."]}, "notes": ["VASP strained the relaxed crystal, in AM05."], "structure": {"cell": {"a": 9.96, "b": 5.815, "c": 4.841}, "sites": [["Co", "4a", 0, 0, 0], ["Co", "4c", 0.2335, 0.25, 0.4925], ["Si", "4c", 0.4083, 0.25, 0.9251], ["O", "4c", 0.0613, 0.25, 0.714], ["O", "4c", 0.409, 0.25, 0.2618], ["O", "8d", 0.1638, 0.5249, 0.2777]], "relaxed_in": "AM05", "starting_structure": "a measured one from the Crystallography Open Database"}, "values": {"bulk_modulus_in_GPa": null, "shear_modulus_in_GPa": null, "Young's_modulus_in_GPa": null}, "notes_on_the_results": {"notes": ["Stiffness: no result. A strained cell's calculation didn't finish."]}, "run_times": {"this_calculation": ["The learned potential PET-OMat, finite-difference Hessian to precondition DFT's relaxation, 2 runs (28 atoms): 12 s each on 4 vCPUs (AMD EPYC).", "VASP, AM05 relaxation in a fixed cell for the elastic constants (28 atoms, 720 k-points, spin-polarised, 5 steps): 8.1 h on 32 vCPUs (AMD EPYC).", "VASP, AM05 relaxation in a fixed cell for the elastic constants, unfinished (28 atoms, 720 k-points, spin-polarised): 10 h on 32 vCPUs (AMD EPYC).", "Together these used 580 vCPU-hours."]}}